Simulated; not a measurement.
{"formula": "NaNiO2", "space_group": "C2/m", "property": "the elastic constants, and the bulk, shear and Young's moduli", "method": {"name": "small strains, starting from the crystal as relaxed in revPBE", "program": "our DFT code", "run_in": "revPBE", "as_run": ["Our DFT code strained the relaxed crystal, in revPBE."], "by_quantity": ["bulk modulus: revPBE, Hill's mean"], "in_general": "The cell is strained slightly along each independent direction, its atoms are relaxed, and the elastic constants are read from the stresses, in the ground state's own method and magnetic order. The moduli are Hill's means for a dense polycrystal at 0 K. They say how a perfect crystal gives at first, and nothing of when it yields or breaks. Our DFT code, VASP or ABINIT gives the forces and stresses, and our own scripts fit the constants to them. Outside our DFT code they also relax the atoms, and they correct VASP's stress for its cutoff."}, "notes": ["Our DFT code strained the relaxed crystal, in revPBE."], "structure": {"cell": {"a": 5.569, "b": 2.873, "c": 5.706, "beta": 111.67}, "sites": [["Na", "2a", 0, 0, 0], ["Ni", "2d", 0, 0.5, 0.5], ["O", "4i", 0.2075, 0, 0.6944]], "relaxed_in": "revPBE", "starting_structure": "a measured one from the Crystallography Open Database"}, "values": {"bulk_modulus_in_GPa": 95, "shear_modulus_in_GPa": 59, "Young's_modulus_in_GPa": 146}, "notes_on_the_results": {"notes": ["Elastic constants in GPa (atoms relaxed under strains of about 1%, x along a and y in the plane of a and b): C₁₁ = 125, C₁₂ = 72.7, C₁₃ = 43.1, C₂₂ = 278, C₂₃ = 56.5, C₃₃ = 173, C₄₄ = 52.3, C₅₅ = 51.3, C₆₆ = 70.9, C₁₅ = 13.6, C₂₅ = 11.0, C₃₅ = 10.6, C₄₆ = 16.7.", "A polycrystal, by Hill's mean: bulk modulus 94.9 GPa, shear modulus 58.7 GPa, Young's modulus 146 GPa, Poisson's ratio 0.24."]}, "run_times": {"this_calculation": ["Our DFT code, revPBE relaxation in a fixed cell for the elastic constants, 9 runs (8 atoms, 3,703 k-points, spin-polarised): from 50 s (1 step) to 4.7 min (4 steps) on 16 vCPUs, summing to 24 min."]}}